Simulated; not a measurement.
{"formula": "Co2MnSb", "space_group": "Fm-3m", "property": "magnetic moments under pressure", "method": {"name": "r²SCAN, from cells of slightly less and more volume with the shape and atoms relaxed, at 0 K", "program": "dft", "known_error": "In our tests of r²SCAN on three strongly magnetic metals, the net moment's fall with pressure was within 12% of the measured one in two of them, but three times too small in YFe₂, and in 29 crystals whose d ln m/d ln V was 1 or more, another meta-GGA found no magnetic order in half, and typically differed by a factor of two in the rest."}, "notes": ["The values leave out spin–orbit coupling.", "The remaining notes are on the crystal's structure and ground state.", "r²SCAN can give a metal moments that are too large, or that the real one lacks, and can choose the wrong order."], "values": {"log_moment_slope_with_log_volume": 0.23, "hydrostatic_bulk_modulus_GPa": 181}, "structure": {"cell": {"a": 5.973}, "sites": [["Co", "8c", 0.25, 0.25, 0.25], ["Mn", "4a", 0, 0, 0], ["Sb", "4b", 0.5, 0.5, 0.5]], "relaxed_in": "r²SCAN", "starting_structure": "a calculated one from the Materials Project"}, "ground_state": {"method": "r²SCAN", "program": "dft", "energy_above_hull_meV_per_atom": 0, "magnetic_order": "ferromagnetic"}, "notes_on_the_results": {"notes": ["With 2% less and more volume (steps of 0.02 in ln V), and the shape and atoms relaxed, in the same magnetic order, the pressure changes by +3.79 and −3.43 GPa, which is a bulk modulus of 181 GPa.", "The integral of the spin density's size, which is 1.66 μB per atom, changes by −0.46% when squeezed and by +0.47% when stretched, so d ln m/d ln V is 0.23. The net moment doesn't change."]}, "run_times": {"this_property": ["r²SCAN relaxation in a fixed cell, 3 runs (4 atoms, 16×16×16 k-mesh, spin-polarised, 1 step): 23 to 27 s each on 16 vCPUs (AMD EPYC), summing to 76 s."]}}